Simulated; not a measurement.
{"formula": "BaIn2ZrCl8", "space_group": "P2/m", "property": "spin–orbit splittings at the band edges", "method": {"name": "r²SCAN with spin–orbit coupling", "program": "dft", "known_error": "In our tests on 11 semiconductors with no atom heavier than tellurium, r²SCAN's split-off energies were typically 5% under the measured ones (in Carrier and Wei, arXiv:cond-mat/0403409), while its gaps are usually too narrow, and its spin splittings have had only one test against measurement (Sakano et al., arXiv:1205.3005)."}, "notes": ["The bands, and so the gap, were made self-consistent with spin–orbit coupling, with no atom moved.", "The crystal has an inversion, which with time reversal keeps every level twofold, so no band's spins are split.", "Coordinates of k are in the reciprocal axes of the conventional cell.", "The remaining notes are on the crystal's structure and ground state.", "The gap of a halide in r²SCAN+rVV10 is typically 25 to 35% too narrow, by our tests."], "caution": "The crystal's structure or ground state is in some doubt; see the notes after the results.", "values": {"r²SCAN_gap_without_the_coupling_eV": 2.05, "r²SCAN_gap_with_the_coupling_eV": 2.05, "valence_top_at": "zone-boundary point k = (0, 0.5, 0.5)", "conduction_bottom_at": "zone-boundary point k = (0.5, 0, 0)", "valence_spin_splitting_meV": 0, "valence_spin_splitting_coefficient_α_eV_Å": 0, "conduction_spin_splitting_meV": 0, "conduction_spin_splitting_coefficient_α_eV_Å": 0}, "structure": {"cell": {"a": 5.812, "b": 8.877, "c": 7.47, "beta": 105.37}, "sites": [["Ba", "1a", 0, 0, 0], ["In", "2l", 0.5, 0.2535, 0.5], ["Zr", "1b", 0, 0.5, 0], ["Cl", "2m", 0.5128, 0, 0.2468], ["Cl", "2n", 0.4116, 0.5, 0.1839], ["Cl", "4o", 0.0657, 0.2962, 0.7854]], "relaxed_in": "r²SCAN+rVV10", "starting_structure": "a calculated one from the Alexandria database"}, "ground_state": {"method": "r²SCAN+rVV10", "program": "dft", "energy_above_hull_meV_per_atom": 92, "magnetic_order": "none"}, "notes_on_the_results": {"notes": ["Without the coupling, neither edge is a threefold level that lies clear of the other bands, so no split-off energy is given.", "The remaining notes are on the crystal's structure and ground state.", "The crystal's relaxation moved far from the starting structure."]}, "run_times": {"this_property": ["r²SCAN single point, 2 runs (12 atoms): 11 s (24 k-points) and 47 s (120 k-points) on 4 vCPUs (Intel Xeon).", "r²SCAN single point with band energies (12 atoms, 24 k-points, bands at 78 k-points): 11 s on 16 vCPUs (Intel Xeon).", "r²SCAN single point with band energies (12 atoms, 24 k-points, bands at 29 k-points): 25 s on 4 vCPUs (Intel Xeon).", "r²SCAN+SOC single point with band energies (12 atoms, 24 k-points, with a search for the band edges over many further k-points): 23 s on 16 vCPUs (Intel Xeon).", "Together these used 15 vCPU-minutes."]}}